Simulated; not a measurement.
{"formula": "Ni2GaO4", "space_group": "Fd-3m", "property": "surface energy and work function", "of": {"face": "(1 1 0)", "terminations": ["NiGaO2, with O at 1.37 Å beneath it as cut", "NiO2, with NiGaO2 at 1.45 Å beneath it as cut"]}, "method": {"name": "r²SCAN on a slab", "program": "dft", "known_error": "In our r²SCAN tests on four faces of Fe and Ni, work functions were 0.25 to 1.0 eV too low, and Fe's mean surface energy matched measurement; other magnets' are untested."}, "notes": ["The slab was started in the crystal's magnetic order, and no other was tried at the face.", "The surface stress is rough: in our test on one face of a metal, it went from 0.8 to 1.9 N/m with the mesh and the thickness.", "The moments are sizes, for each element's outermost atoms, however deep those lie. Each is within a sphere whose radius is about 0.4 of its atom's shortest bond, so a change in that bond at the face changes the value by that alone.", "The cut breaks 16.9 Ni–O (1.99 Å) and 4.2 Ga–O (1.87 Å) bonds per nm², for the two new faces together.", "The slab's two sides differ, so its energy and stress are their means, and any pair of numbers is in the order of the terminations.", "The slab's atoms weren't shaken in DFT, so any distortion that orders the orbitals at the face may have been missed. In our tests with a U on six faces whose ions have a choice of orbitals, shaking lowered two surface energies, by 12 and 23%.", "The slab is bare and stoichiometric. A learned potential (PET-OMat) chose its cut and starting positions, from which r²SCAN relaxed it, with its middle held. A reconstruction may have been missed, and no other thickness was tried.", "The remaining notes are on the crystal's structure and ground state.", "Without a U, r²SCAN can turn an insulating oxide or halide with moments into a metal.", "r²SCAN can give a metal moments that are too large, or that the real one lacks, and can choose the wrong order."], "caution": "Some of these results are doubtful; see the notes after them.", "values": {"mean_surface_energy_J_per_m2": 1.7, "work_function_eV": [5.28, 6.08], "mean_tensile_surface_stress_averaged_over_directions_N_per_m": -0.2, "outer_atoms_move_out_from_slab_middle_A": [{"O": 0.1, "Ni": -0.07, "Ga": -0.35}, {"O": {"least": -0.17, "greatest": -0.03}, "Ni": -0.21}], "moment_within_spheres_of_topmost_atoms_μB": [{"Ni": 1.48}, {"Ni": 0.81}], "their_moment_within_spheres_in_the_crystal_μB": [{"Ni": 1.33}, {"Ni": 1.33}]}, "structure": {"origin_choice": 2, "cell": {"a": 8.191}, "sites": [["Ni", "16c", 0, 0, 0], ["Ga", "8b", 0.375, 0.375, 0.375], ["O", "32e", 0.2431, 0.2431, 0.2431]], "relaxed_in": "r²SCAN", "starting_structure": "a calculated one from the Open Quantum Materials Database", "slab": {"atoms": 56, "thickness_A": 11.6, "surface_cell": {"a": 5.79, "b": 8.19, "gamma": 90.0}}}, "ground_state": {"method": "r²SCAN", "program": "dft", "energy_above_hull_meV_per_atom": 15, "magnetic_order": "ferromagnetic"}, "notes_on_the_results": {"notes": ["In r²SCAN+U (U = 2.4 eV on Ni) the crystal is a metal. Here it's relaxed and cut without the U, which our slabs keep only for closed shells, or for magnets with a clear gap. The slab's d or f electrons may still have settled in other orbitals than the crystal's, which isn't checked directly.", "Another cut of this face gives 1.68 J/m².", "The remaining notes are on the crystal's structure and ground state.", "Learned potentials relaxed some other structures of this formula and put them higher, and DFT didn't calculate them, so one may still be lower."]}, "run_times": {"this_property": ["The learned potential PET-OMat, first guess at the structure, which DFT may not use (14 atoms): 9 s on 4 vCPUs (AMD EPYC).", "The learned potential PET-OMat, screening and relaxations of candidate slabs, 4 runs: from 78 s (at most 96 atoms, 1 face) to 3.7 min (at most 134 atoms, 2 faces) on 16 vCPUs, summing to 11 min.", "r²SCAN relaxation in a fixed cell, 5 runs (spin-polarised, cell with vacuum): from 75 s (42 atoms, 49 k-points, 6 steps) to 4.9 min (84 atoms, 25 k-points, 7 steps) on 16 vCPUs, summing to 17 min.", "r²SCAN single point, 9 runs (spin-polarised): from 64 s (14 atoms, 1,400 k-points) to 6.5 min (84 atoms, 60 k-points, cell with vacuum) on 16 vCPUs, summing to 34 min.", "r²SCAN single point (14 atoms, 1,600 k-points, spin-polarised): 2.0 min on 4 vCPUs (Intel Xeon 6975P-C).", "r²SCAN single point (56 atoms, 70 k-points, spin-polarised, cell with vacuum): 7 s on one H100 GPU.", "r²SCAN single point, 2 runs (spin-polarised): 1.8 min (14 atoms, 1,610 k-points) and 3.6 min (56 atoms, 70 k-points, cell with vacuum) on 16 vCPUs (AMD EPYC).", "r²SCAN relaxation in a fixed cell, 2 runs (56 atoms, 35 k-points, spin-polarised, cell with vacuum): 2.5 min (6 steps) and 3.7 min (9 steps) on 16 vCPUs.", "Together these used 20 vCPU-hours and 7 s of an H100.", "These runs were for 7 cuts of its faces together."]}}